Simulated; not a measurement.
{"formula": "Cu3Sn", "space_group": "Cmcm", "property": "relaxed structure and ground state", "method": {"name": "revPBE", "program": "dft", "in_general": "The crystal is relaxed with density functional theory in a plane-wave PAW code, using revPBE, a GGA functional, with spin. DFT starts from a learned potential's guess (PET-MAD or PET-OMat) where that lies near the starting structure, and from the starting structure too where the guess goes far. A few collinear magnetic orders are tried wherever a moment survives, and the relaxation keeps the starting symmetry unless such an order lowers it. All this is at 0 K, for perfectly ordered crystals, without zero-point energy, spin–orbit coupling, a Hubbard U or long-range dispersion forces."}, "structure": {"cell": {"a": 5.584, "b": 49.106, "c": 4.366}, "sites": [["Cu", "4c", 0, 0.03, 0.25], ["Cu", "4c", 0, 0.129, 0.25], ["Cu", "4c", 0, 0.2294, 0.25], ["Cu", "4c", 0, 0.3297, 0.25], ["Cu", "4c", 0, 0.4306, 0.25], ["Cu", "8g", 0.2376, 0.9844, 0.25], ["Cu", "8g", 0.2438, 0.5844, 0.25], ["Cu", "8g", 0.2462, 0.6845, 0.25], ["Cu", "8g", 0.2467, 0.7847, 0.25], ["Cu", "8g", 0.2489, 0.8847, 0.25], ["Sn", "4c", 0, 0.5341, 0.25], ["Sn", "4c", 0, 0.6346, 0.25], ["Sn", "4c", 0, 0.7346, 0.25], ["Sn", "4c", 0, 0.8347, 0.25], ["Sn", "4c", 0, 0.9339, 0.25]], "relaxed_in": "revPBE", "starting_structure": "a measured one from the Crystallography Open Database", "before_relaxation": {"space_group": "Cmcm", "cell": {"a": 5.52, "b": 47.79, "c": 4.333}, "sites": [["Cu", "4c", 0, 0.0309, 0.25], ["Cu", "4c", 0, 0.1304, 0.25], ["Cu", "4c", 0, 0.2308, 0.25], ["Cu", "4c", 0, 0.3308, 0.25], ["Cu", "4c", 0, 0.4314, 0.25], ["Cu", "8g", 0.2385, 0.984, 0.25], ["Cu", "8g", 0.2466, 0.5841, 0.25], ["Cu", "8g", 0.2474, 0.6843, 0.25], ["Cu", "8g", 0.248, 0.784, 0.25], ["Cu", "8g", 0.2489, 0.8838, 0.25], ["Sn", "4c", 0, 0.5338, 0.25], ["Sn", "4c", 0, 0.6338, 0.25], ["Sn", "4c", 0, 0.7339, 0.25], ["Sn", "4c", 0, 0.8337, 0.25], ["Sn", "4c", 0, 0.9332, 0.25]]}}, "values": {"volume_Å3_per_atom": 14.96, "density_g_per_cm3": 8.58, "formation_energy_eV_per_atom": 0.016, "band_gap_eV": 0.0, "magnetic_order": "none"}, "measured": ["Measured at 293 K: a = 5.520 Å, b = 47.790 Å and c = 4.333 Å (Müller and Lidin, Acta Crystallographica B, 2014; COD 2310774). The relaxed volume is 4.7% larger. In the measured cell, the relaxed fractional coordinates put every atom within 0.07 Å of its measured place."], "notes_on_the_results": {"notes": ["Relaxed Cu₃Sn: space group Cmcm, 40 atoms in the primitive cell, 14.96 Å³ per atom, 8.58 g/cm³", "Neighbours: Cu1, Cu3, Cu4 and Cu5 have 8 Cu (6 at 2.60 to 2.67 and 2 at 3.02 to 3.06 Å) and 4 Sn at 2.79 to 2.81 Å [anticuboctahedron]. Cu2 has 8 Cu (2 at 2.62, 4 at 2.67 and 2 at 3.07 Å) and 4 Sn (2 at 2.81 and 2 at 2.82 Å) [anticuboctahedron]. Cu6, Cu7, Cu8, Cu9 and Cu10 have 8 Cu at 2.60 to 3.07 Å and 4 Sn at 2.76 to 2.85 Å [anticuboctahedron]. Sn1, Sn2, Sn3, Sn4 and Sn5 have 12 Cu at 2.76 to 2.85 Å [anticuboctahedron]. The shortest Sn–Sn distance is 3.85 Å.", "Formation energy: 0.016 eV per atom, from fcc Cu (space group Fm-3m) and grey Sn (space group Fd-3m).", "Magnetism: no moments. No lower state came from starting with parallel spins.", "Band gap (revPBE): none, so it is a metal. The density of states at the Fermi level, averaged over about 0.1 eV, is 0.28 per eV per atom."]}, "run_times": {"this_calculation": ["The learned potential PET-MAD, first guess at the structure, which DFT may not use (40 atoms): 15 s on 4 vCPUs (Intel Xeon).", "revPBE single point, 2 runs (40 atoms): 46 s (56 k-points, light settings) and 88 s (30 k-points, spin-polarised) on 4 vCPUs (AMD EPYC).", "revPBE single point, 3 runs (40 atoms): from 28 s (56 k-points, spin-polarised, light settings) to 54 s (180 k-points) on 16 vCPUs (AMD EPYC), summing to 2.0 min.", "revPBE relaxation, 2 runs (40 atoms): 61 s (70 k-points, 5 steps) and 74 s (180 k-points, 4 steps) on 16 vCPUs.", "revPBE single point with band energies (40 atoms, 70 k-points, bands at 95 k-points): 90 s on 16 vCPUs (Intel Xeon).", "Together these used 1.7 vCPU-hours."]}}